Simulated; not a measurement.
{"series": "Exchange of Et in MEt3 with NH3, in the gas", "what_changes": "the central atom, M", "about": "These values are gathered from the members' own records, and the series may have further members that aren't given here. A pair of members is compared in the methods that have both. The methods disagree on it if two put it in opposite orders, each by more than any stated margin, and it's otherwise too close to tell if one is within that margin. Signs are counted likewise. A percentage is null where the mean size is within the margin. Agreement between methods doesn't show that they're right.", "quantities": [{"quantity": "the reaction's enthalpy at 298 K, in kJ/mol", "methods_and_checks": ["Single points, in Gaussian bases, on PBE0-D3(BJ) structures, with shared vibrational and spin–orbit terms. CCSD(T) is in a triple-zeta basis, with MP2's correction to quadruple zeta. A member may never have been made. The check that follows covers only the members that are marked as within it. On 30 measured exchange enthalpies (nearly all the mean, per ligand, of replacing all of a centre's halides, methyls or hydrides with HF or water), ωB97M-V is off by a mean of 5 kJ/mol (11%), and passes the marks that were set beforehand."], "members": [{"member": "ScEt3", "ωB97M-V": -123.5, "PBE0-D3(BJ)": -121.3, "r²SCAN-D4": -124.1, "ωB97M(2)": -126.0, "CCSD(T)": -123.4}, {"member": "LaEt3", "ωB97M-V": -111.8, "PBE0-D3(BJ)": -105.8, "r²SCAN-D4": -107.9, "ωB97M(2)": -112.6, "CCSD(T)": -111.0}, {"member": "BEt3", "ωB97M-V": -125.8, "PBE0-D3(BJ)": -125.5, "r²SCAN-D4": -127.7, "ωB97M(2)": -128.8, "CCSD(T)": -127.9}, {"member": "AlEt3", "ωB97M-V": -109.5, "PBE0-D3(BJ)": -105.3, "r²SCAN-D4": -112.7, "ωB97M(2)": -111.2, "CCSD(T)": -112.4}, {"member": "GaEt3", "ωB97M-V": -69.8, "PBE0-D3(BJ)": -67.8, "r²SCAN-D4": -73.7, "ωB97M(2)": -73.0, "CCSD(T)": -72.3}, {"member": "InEt3", "ωB97M-V": -54.7, "PBE0-D3(BJ)": -52.0, "r²SCAN-D4": -59.3, "ωB97M(2)": -57.5, "CCSD(T)": -55.6}, {"member": "PEt3", "ωB97M-V": -21.7, "PBE0-D3(BJ)": -18.0, "r²SCAN-D4": -21.1, "ωB97M(2)": -20.1, "CCSD(T)": -17.4}, {"member": "AsEt3", "ωB97M-V": -6.5, "PBE0-D3(BJ)": -3.8, "r²SCAN-D4": -7.5, "ωB97M(2)": -5.9, "CCSD(T)": -1.9}, {"member": "SbEt3", "ωB97M-V": -16.3, "PBE0-D3(BJ)": -13.4, "r²SCAN-D4": -19.2, "ωB97M(2)": -16.4, "CCSD(T)": -12.5}, {"member": "BiEt3", "ωB97M-V": -8.9, "PBE0-D3(BJ)": -6.5, "r²SCAN-D4": -12.8, "ωB97M(2)": -9.2, "CCSD(T)": -6.4}], "agreement": {"margin": 4.0, "all methods": {"on_each_member's_sign": {"agree": 9, "disagree": 0, "too_close_to_tell": 1}, "on_each_pair's_order": {"agree": 41, "disagree": 0, "too_close_to_tell": 4}}, "PBE0-D3(BJ) against ωB97M-V": {"on_each_member's_sign": {"agree": 9, "disagree": 0, "too_close_to_tell": 1}, "on_each_pair's_order": {"agree": 42, "disagree": 0, "too_close_to_tell": 3}, "mean_difference": 2.91, "mean_absolute_difference_as_percent_of_the_mean_size": 4.5, "mean_absolute_difference_in_changes_between_members_as_percent_of_their_mean_size": 2.9}, "r²SCAN-D4 against ωB97M-V": {"on_each_member's_sign": {"agree": 10, "disagree": 0}, "on_each_pair's_order": {"agree": 41, "disagree": 0, "too_close_to_tell": 4}, "mean_difference": -1.75, "mean_absolute_difference_as_percent_of_the_mean_size": 4.1, "mean_absolute_difference_in_changes_between_members_as_percent_of_their_mean_size": 5.0}, "ωB97M(2) against ωB97M-V": {"on_each_member's_sign": {"agree": 10, "disagree": 0}, "on_each_pair's_order": {"agree": 41, "disagree": 0, "too_close_to_tell": 4}, "mean_difference": -1.22, "mean_absolute_difference_as_percent_of_the_mean_size": 2.6, "mean_absolute_difference_in_changes_between_members_as_percent_of_their_mean_size": 3.4}, "CCSD(T) against ωB97M-V": {"on_each_member's_sign": {"agree": 9, "disagree": 0, "too_close_to_tell": 1}, "on_each_pair's_order": {"agree": 42, "disagree": 0, "too_close_to_tell": 3}, "mean_difference": 0.77, "mean_absolute_difference_as_percent_of_the_mean_size": 3.8, "mean_absolute_difference_in_changes_between_members_as_percent_of_their_mean_size": 5.9}}}, {"quantity": "the saddle point's enthalpy over the separate reactants at 298 K, in kJ/mol", "methods_and_checks": ["Single points, in Gaussian bases, on PBE0-D3(BJ) structures, with shared vibrational and spin–orbit terms. CCSD(T) is in a triple-zeta basis, with MP2's correction to quadruple zeta. A member may never have been made. The check that follows covers only the members that are marked as within it. A check on 9 measured activation energies (of β-hydride elimination from alkyls of B, Al and Ga, and of the decay of SiH4, Si2H6 and GeH4) missed its marks, as only 5 gave a saddle in PBE0. With ωB97M-V added for such saddles, 9 of the same cases give one, and ωB97M-V is off by a mean of 10 kJ/mol (6.3%), and most on Si2H6, whose saddle lies under its products. Its changes between like molecules are 83% off, and too few are clear for a verdict. Any complex of the two reactants isn't calculated here. Where a Lewis acid meets a base such as NH3 or H2O, the barrier from their complex can be higher by 100 kJ/mol or more."], "members": [{"member": "ScEt3", "note": "The saddle lies below the separate reactants, which first bind to each other.", "ωB97M-V": -40.8, "PBE0-D3(BJ)": -53.7, "r²SCAN-D4": -54.7, "ωB97M(2)": -44.1, "CCSD(T)": -48.2}, {"member": "LaEt3", "note": "The saddle lies below the separate reactants, which first bind to each other.", "ωB97M-V": -26.3, "PBE0-D3(BJ)": -31.2, "r²SCAN-D4": -33.3, "ωB97M(2)": -25.8, "CCSD(T)": -27.0}, {"member": "BEt3", "ωB97M-V": 91.3, "PBE0-D3(BJ)": 75.8, "r²SCAN-D4": 78.2, "ωB97M(2)": 92.4, "CCSD(T)": 91.7}, {"member": "AlEt3", "ωB97M-V": 12.4, "PBE0-D3(BJ)": -1.4, "r²SCAN-D4": -8.1, "ωB97M(2)": 15.9, "CCSD(T)": 13.4}, {"member": "GaEt3", "ωB97M-V": 68.3, "PBE0-D3(BJ)": 55.6, "r²SCAN-D4": 49.4, "ωB97M(2)": 69.1, "CCSD(T)": 68.1}, {"member": "InEt3", "ωB97M-V": 62.9, "PBE0-D3(BJ)": 52.2, "r²SCAN-D4": 43.1, "ωB97M(2)": 63.8, "CCSD(T)": 63.7}, {"member": "PEt3", "ωB97M-V": 285.9, "PBE0-D3(BJ)": 274.8, "r²SCAN-D4": 271.7, "ωB97M(2)": 291.6, "CCSD(T)": 291.3}, {"member": "AsEt3", "ωB97M-V": 259.1, "PBE0-D3(BJ)": 245.9, "r²SCAN-D4": 242.1, "ωB97M(2)": 265.4, "CCSD(T)": 266.6}, {"member": "SbEt3", "ωB97M-V": 201.4, "PBE0-D3(BJ)": 186.9, "r²SCAN-D4": 181.4, "ωB97M(2)": 206.2, "CCSD(T)": 206.5}, {"member": "BiEt3", "ωB97M-V": 183.7, "PBE0-D3(BJ)": 170.4, "r²SCAN-D4": 164.2, "ωB97M(2)": 188.4, "CCSD(T)": 189.9}], "agreement": {"margin": 4.0, "all methods": {"on_each_member's_sign": {"agree": 9, "disagree": 1}, "on_each_pair's_order": {"agree": 44, "disagree": 0, "too_close_to_tell": 1}}, "PBE0-D3(BJ) against ωB97M-V": {"on_each_member's_sign": {"agree": 9, "disagree": 0, "too_close_to_tell": 1}, "on_each_pair's_order": {"agree": 44, "disagree": 0, "too_close_to_tell": 1}, "mean_difference": -12.3, "mean_absolute_difference_as_percent_of_the_mean_size": 10.0, "mean_absolute_difference_in_changes_between_members_as_percent_of_their_mean_size": 2.2}, "r²SCAN-D4 against ωB97M-V": {"on_each_member's_sign": {"agree": 9, "disagree": 1}, "on_each_pair's_order": {"agree": 45, "disagree": 0}, "mean_difference": -16.4, "mean_absolute_difference_as_percent_of_the_mean_size": 13.3, "mean_absolute_difference_in_changes_between_members_as_percent_of_their_mean_size": 3.5}, "ωB97M(2) against ωB97M-V": {"on_each_member's_sign": {"agree": 10, "disagree": 0}, "on_each_pair's_order": {"agree": 45, "disagree": 0}, "mean_difference": 2.5, "mean_absolute_difference_as_percent_of_the_mean_size": 2.6, "mean_absolute_difference_in_changes_between_members_as_percent_of_their_mean_size": 2.5}, "CCSD(T) against ωB97M-V": {"on_each_member's_sign": {"agree": 10, "disagree": 0}, "on_each_pair's_order": {"agree": 45, "disagree": 0}, "mean_difference": 1.81, "mean_absolute_difference_as_percent_of_the_mean_size": 2.8, "mean_absolute_difference_in_changes_between_members_as_percent_of_their_mean_size": 3.6}}}]}